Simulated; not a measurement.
{"subject": "Diffusion of O along the Σ3 (112)[1-10] symmetric tilt boundary of W (bcc)", "series": ["Solutes and the host's own atoms diffusing along the Σ3 (112)[1-10] symmetric tilt boundary of W (bcc), in which the moving element changes", "Diffusion of O along grain boundaries of W (bcc), in which the boundary changes", "Diffusion of O along the Σ3 (112)[1-10] symmetric tilt boundary of metals, in which the host changes"], "method": "Plane-wave PAW r²SCAN, at a cutoff of 540 eV, with no spin–orbit coupling, zero-point energy, tunnelling or entropy. The periodic cell has 120 sites and one defect, 9.0 Å from its images. Its size is fixed, as are the atoms at its second boundary, 13.0 Å away. The perfect crystal's cell has 128 sites, and meshes that are about as dense. A learned potential proposed the defect's forms and the hops between them, some of several atoms at once, within about 4.5 Å of the boundary. An optimiser of ours then relaxed on r²SCAN's forces the forms that might be lowest, and the forms and saddles of the lowest routes, aiming at 0.03 eV/Å, on 6 k-points and with a Gaussian smearing of 0.25 eV. Those runs had no spin. Hops in which atoms pass from site to site in a ring round the cell were left out. Each relaxed hop was traced from end to end, in steps that move no atom by more than about 1 Å, so a short one may have no points but its ends and its top. No frequencies were calculated. Each energy is a single point on 30 k-points, with a search for lower electronic states, extrapolated from a smearing of 0.15 eV. There the program solves a few k-points and interpolates to the rest, and the search's trials take a coarser mesh. The other methods are such single points on r²SCAN's deciding structures, on 30 k-points, scaled to their own volume of W: PBEsol (510 eV, lengths × 0.9952) and RPBE (510 eV, lengths × 1.0091). Lengths, charges and moments are r²SCAN's. A route is a chain of hops that carries O on without end, at least partly along the named direction, and its migration barrier is its highest point over that defect's lowest form. Each activation energy counts from the lowest state in its own cell, so where the boundary binds the mover it can have a higher one than the crystal and still carry more. An activation energy adds the cost of forming that defect from the lowest state of O in the same cell, with the host's atoms taken from or given to the perfect crystal. O was made to travel only as an interstitial.", "known_errors": "In random cases without a gap, a second search, twice as hard and on another potential, changed the easiest direction's value by 0.03 eV on average (2% of the mean value), and by over 0.1 eV in 4 of 32, and the other direction's by 0.02 eV on average (1% of the mean value), and by over 0.1 eV in 3 of 32. In tests, mostly of metals' grain boundaries, a new search in a cell of about twice the area changed the easiest direction's value by 0.15 eV on average (8% of the mean value), and by over 0.1 eV in 7 of 12, and the other direction's by 0.13 eV on average (6% of the mean value), and by over 0.1 eV in 3 of 11. One ordered boundary or interface at 0 K isn't a real one, which is more disordered and has many routes.", "lab_check": "This sort missed its lab check, of activation energies in metals. Differences between guests in one metal were off by 0.41 eV, or 148% of their measured size. Differences between metals' self-diffusion were off by 0.50 eV, or 54% of their measured size. Most guests' measurements are of the triple product, which includes segregation, and were compared with the route's top over the guest in the perfect crystal. The median of three of our higher-energy boundaries stood for a polycrystal. Each was taken in its easiest direction, though a real polycrystal needs the harder ones too.", "clean_boundary": {"method": "r²SCAN", "crystal": "bcc", "sigma": 3, "disorientation_deg": 60.0, "energy_J_m2": 0.831, "excess_volume_A": 0.09, "work_of_separation_J_m2": 6.65, "roomiest_hole_radius_A": 1.97, "roomiest_hole_radius_in_the_bulk_A": 1.77, "repeat_in_coincidence_cells": 1, "found_by": "A search of 3,727 trials on interatomic potentials, ranked by the learned PET-MAD, varied the grains' slide, the boundary's number of atoms and its repeat, at the crystal's composition. r²SCAN relaxed the lowest candidates, and this is the lowest of those that ended soundly, or the simplest that ties with it."}, "in_the_perfect_crystal": [{"defect": "O on a site", "searched": {"PET-MAD": {"starts": 5, "forms": 1}, "r²SCAN": {"forms": 1}}, "forms": [{"form": "A", "O": {"neighbours_A": {"W": [2.05, 2.21, 2.21, 2.21, 2.21]}, "next_atom_beyond_those_A": 3.44, "Voronoi_volume_A3": 13.7, "from_the_nearest_W_site_A": 1.29, "Bader_charge_e": -1.23}, "over_the_lowest_form_eV": {"r²SCAN": 0.0}}], "lowest_form_over_the_lowest_state_of_O_here_eV": {"r²SCAN": 0.28, "PBEsol": 0.25, "RPBE": 0.18}}, {"defect": "O as an interstitial", "searched": {"PET-MAD": {"starts": 22, "forms": 2, "paths": 61}, "r²SCAN": {"forms": 1, "paths": 6, "further_tops_looked_at": 6}}, "forms": [{"form": "A", "O": {"neighbours_A": {"W": [1.95, 1.95, 1.95, 1.96]}, "next_atom_beyond_those_A": 2.91, "Voronoi_volume_A3": 10.2, "Bader_charge_e": -1.31}, "over_the_lowest_form_eV": {"r²SCAN": 0.0}}], "lowest_form_over_the_lowest_state_of_O_here_eV": {"r²SCAN": 0.0, "PBEsol": 0.0, "RPBE": 0.0}, "main_hops": [{"hop": 1, "between_forms": ["A", "A"], "atoms_that_move_A": [["O", 1.12]], "O_at_the_top": {"neighbours_A": {"W": [1.92, 1.92, 2.01, 2.27, 2.28]}, "next_atom_beyond_those_A": 2.69, "Voronoi_volume_A3": 10.0, "Bader_charge_e": -1.32}, "top_over_its_two_ends_eV": {"r²SCAN": [0.17, 0.17]}, "top_over_the_lowest_form_eV": {"r²SCAN": 0.17}}], "lowest_route_in_any_direction": {"hops_in_a_repeat": 3, "repeat_A": 2.74, "highest_hop": 1, "migration_barrier_eV": {"r²SCAN": 0.17, "PBEsol": 0.2, "RPBE": 0.21}}}], "at_the_boundary": [{"defect": "O on a site", "searched": {"PET-MAD": {"starts": 20, "forms": 5}, "r²SCAN": {"forms": 2}}, "forms": [{"form": "A", "O": {"height_A": 0.18, "neighbours_A": {"W": [2.03, 2.12, 2.2, 2.21, 2.21]}, "next_atom_beyond_those_A": 3.43, "Voronoi_volume_A3": 13.7, "from_the_nearest_W_site_A": 1.63, "Bader_charge_e": -1.26}, "over_the_lowest_form_eV": {"r²SCAN": 0.0}}], "lowest_form_over_the_lowest_state_of_O_here_eV": {"r²SCAN": 1.26, "PBEsol": 1.29, "RPBE": 1.07}}, {"defect": "O as an interstitial", "searched": {"PET-MAD": {"starts": 62, "forms": 15, "paths": 468}, "r²SCAN": {"forms": 5, "paths": 9, "further_tops_looked_at": 21}}, "forms": [{"form": "A", "O": {"height_A": 0.0, "neighbours_A": {"W": [2.03, 2.03, 2.08, 2.12, 2.12, 2.59]}, "next_atom_beyond_those_A": 3.2, "Voronoi_volume_A3": 10.0, "Bader_charge_e": -1.34}, "over_the_lowest_form_eV": {"r²SCAN": 0.0}}, {"form": "B", "O": {"height_A": 0.0, "neighbours_A": {"W": [1.95, 1.96, 1.96, 2.01]}, "next_atom_beyond_those_A": 2.95, "Voronoi_volume_A3": 10.7, "Bader_charge_e": -1.29}, "over_the_lowest_form_eV": {"r²SCAN": 0.59}}, {"form": "C", "O": {"height_A": 1.23, "neighbours_A": {"W": [1.94, 1.95, 1.97, 1.98]}, "next_atom_beyond_those_A": 2.92, "Voronoi_volume_A3": 10.6, "Bader_charge_e": -1.29}, "over_the_lowest_form_eV": {"r²SCAN": 1.0}}, {"form": "D", "O": {"height_A": 0.86, "neighbours_A": {"W": [1.94, 1.94, 2.02, 2.02]}, "next_atom_beyond_those_A": 2.75, "Voronoi_volume_A3": 10.5, "Bader_charge_e": -1.31}, "over_the_lowest_form_eV": {"r²SCAN": 1.07}}], "lowest_form_over_the_lowest_state_of_O_here_eV": {"r²SCAN": 0.0, "PBEsol": 0.0, "RPBE": 0.0}, "main_hops": [{"hop": 1, "between_forms": ["A", "B"], "atoms_that_move_A": [["O", 1.69]], "O_at_the_top": {"height_A": 0.0, "neighbours_A": {"W": [2.0, 2.0, 2.01, 2.31, 2.44, 2.44]}, "next_atom_beyond_those_A": 3.05, "Voronoi_volume_A3": 10.4, "Bader_charge_e": -1.29}, "top_over_its_two_ends_eV": {"r²SCAN": [0.97, 0.38]}, "top_over_the_lowest_form_eV": {"r²SCAN": 0.97}}, {"hop": 2, "between_forms": ["A", "D"], "atoms_that_move_A": [["O", 1.79]], "O_at_the_top": {"height_A": 0.86, "neighbours_A": {"W": [1.94, 1.94, 2.02, 2.02]}, "next_atom_beyond_those_A": 2.75, "Voronoi_volume_A3": 10.5, "Bader_charge_e": -1.31}, "top": "Its higher end, as no barrier was found between the two.", "top_over_its_two_ends_eV": {"r²SCAN": [1.07, 0.0]}, "top_over_the_lowest_form_eV": {"r²SCAN": 1.07}}, {"hop": 3, "between_forms": ["D", "C"], "atoms_that_move_A": [["O", 0.95]], "O_at_the_top": {"height_A": 0.86, "neighbours_A": {"W": [1.94, 1.94, 2.02, 2.02]}, "next_atom_beyond_those_A": 2.75, "Voronoi_volume_A3": 10.5, "Bader_charge_e": -1.31}, "top": "Its higher end, as no barrier was found between the two.", "top_over_its_two_ends_eV": {"r²SCAN": [0.0, 0.06]}, "top_over_the_lowest_form_eV": {"r²SCAN": 1.07}}, {"hop": 4, "between_forms": ["B", "D"], "atoms_that_move_A": [["O", 2.08]], "O_at_the_top": {"height_A": 1.01, "neighbours_A": {"W": [1.96, 1.96, 1.98, 1.98]}, "next_atom_beyond_those_A": 2.78, "Voronoi_volume_A3": 10.4, "Bader_charge_e": -1.31}, "top_over_its_two_ends_eV": {"r²SCAN": [0.51, 0.03]}, "top_over_the_lowest_form_eV": {"r²SCAN": 1.1}}, {"hop": 5, "between_forms": ["D", "C"], "atoms_that_move_A": [["O", 2.05]], "O_at_the_top": {"height_A": 1.58, "neighbours_A": {"W": [1.95, 1.96, 1.97, 2.0]}, "next_atom_beyond_those_A": 2.83, "Voronoi_volume_A3": 10.3, "Bader_charge_e": -1.3}, "top_over_its_two_ends_eV": {"r²SCAN": [0.37, 0.43]}, "top_over_the_lowest_form_eV": {"r²SCAN": 1.44}}], "lowest_route_along_[1-10]": {"hops_in_a_repeat": 3, "repeat_A": {"[1-10]": 4.48, "[11-1]": 0.0}, "highest_hop": 4, "migration_barrier_eV": {"r²SCAN": 1.1, "PBEsol": 1.05, "RPBE": 0.94}}, "lowest_route_along_[11-1]": {"hops_in_a_repeat": 2, "repeat_A": {"[1-10]": 0.0, "[11-1]": 2.74}, "highest_hop": 5, "migration_barrier_eV": {"r²SCAN": 1.44, "PBEsol": 1.36, "RPBE": 1.24}}}], "result": {"in the perfect crystal": {"carried_in_r²SCAN_by": "O as an interstitial", "activation_energy_eV": {"r²SCAN": 0.17, "PBEsol": 0.2, "RPBE": 0.21}}, "along [1-10]": {"carried_in_r²SCAN_by": "O as an interstitial", "activation_energy_eV": {"r²SCAN": 1.1, "PBEsol": 1.05, "RPBE": 0.94}}, "along [11-1]": {"carried_in_r²SCAN_by": "O as an interstitial", "activation_energy_eV": {"r²SCAN": 1.44, "PBEsol": 1.36, "RPBE": 1.24}}, "segregation_energy_eV_negative_if_bound": {"r²SCAN": -1.77, "PBEsol": -1.67, "RPBE": -1.53}, "easiest_top_over_the_lowest_state_in_the_perfect_crystal_eV": {"r²SCAN": -0.67, "PBEsol": -0.61, "RPBE": -0.59}, "easiest_direction_less_the_perfect_crystal_eV": {"r²SCAN": 0.93, "PBEsol": 0.85, "RPBE": 0.74}, "agreement": "The methods agree on the sign. In r²SCAN, PBEsol and RPBE the activation energy is higher along the boundary. They span 0.19 eV, or 20% of the largest.", "with_the_segregation_energy_counted": {"about": "That difference plus the segregation energy is the change in the activation energy of the flux of O, while it's dilute and in equilibrium with the perfect crystal. A strongly bound one soon fills its sites, and then gains less.", "easiest_direction_less_the_perfect_crystal_eV": {"r²SCAN": -0.84, "PBEsol": -0.82, "RPBE": -0.79}, "agreement": "The methods agree on the sign. In r²SCAN, PBEsol and RPBE that flux has a lower activation energy along the boundary. They span 0.05 eV, or 6% of the largest."}, "log10_rates": {"about": "The common logarithm of (kT/h) exp(−E/kT), per second, with that activation energy as E. The prefactor is assumed, and entropies and correlation are left out, so it may be off by a few powers of ten.", "at_100_C": {"easiest direction": {"r²SCAN": -2.0, "PBEsol": -1.3, "RPBE": 0.2, "spread": 2.2}, "perfect crystal": {"r²SCAN": 10.6, "PBEsol": 10.2, "RPBE": 10.1, "spread": 0.5}}, "at_400_C": {"easiest direction": {"r²SCAN": 4.9, "PBEsol": 5.3, "RPBE": 6.1, "spread": 1.2}, "perfect crystal": {"r²SCAN": 11.9, "PBEsol": 11.6, "RPBE": 11.6, "spread": 0.3}}}}, "structures": {"of": "O as an interstitial, at the boundary, relaxed in r²SCAN", "cell_A": [[8.9633, 0.0, 0.0], [4.4816, 8.2333, 0.0], [0.0, 0.0, 26.0521]], "boundary_at_z_A": 13.03, "symbols": "W W W W W W W W W W W W W W W W W W W W W W W W W W W W W W W W W W W W W W W W W W W W W W W W W W W W W W W W W W W W W W W W W W W W W W W W W W W W W W W W W W W W W W W W W W W W W W W W W W W W W W W W W W W W W W W W W W W W W W W W O", "lowest_form_A": [[0.0, 0.48, 0.0], [2.24, 2.29, 1.37], [2.24, 2.29, 24.68], [4.48, 0.48, 0.0], [6.72, 2.29, 1.37], [6.72, 2.29, 24.68], [4.48, 3.22, 0.0], [6.72, 5.03, 1.37], [6.72, 5.03, 24.68], [4.48, 5.97, 0.0], [6.72, 7.78, 1.37], [6.72, 7.78, 24.68], [8.96, 3.22, 0.0], [11.2, 5.03, 1.37], [11.2, 5.03, 24.68], [8.96, 5.97, 0.0], [11.2, 7.78, 1.37], [11.2, 7.78, 24.68], [0.0, 1.38, 2.63], [2.24, 0.45, 3.92], [0.0, 2.28, 5.21], [2.24, 1.37, 6.5], [0.0, 0.46, 7.8], [2.24, 2.29, 9.08], [0.0, 1.36, 10.39], [2.24, 0.46, 11.64], [0.08, 2.28, 13.03], [2.24, 0.46, 14.41], [0.0, 1.36, 15.67], [2.24, 2.29, 16.97], [0.0, 0.46, 18.26], [2.24, 1.37, 19.55], [0.0, 2.28, 20.84], [2.24, 0.45, 22.13], [0.0, 1.38, 23.42], [4.48, 1.38, 2.63], [6.72, 0.45, 3.92], [4.48, 2.28, 5.21], [6.72, 1.37, 6.5], [4.48, 0.46, 7.79], [6.72, 2.28, 9.09], [4.47, 1.36, 10.37], [6.72, 0.37, 11.61], [4.41, 2.22, 13.03], [6.72, 0.38, 14.44], [4.47, 1.36, 15.68], [6.72, 2.29, 16.96], [4.48, 0.46, 18.26], [6.72, 1.37, 19.55], [4.48, 2.28, 20.84], [6.72, 0.45, 22.13], [4.48, 1.38, 23.42], [4.48, 4.12, 2.63], [6.72, 3.19, 3.92], [4.48, 5.03, 5.21], [6.72, 4.11, 6.5], [4.48, 3.2, 7.8], [6.72, 5.05, 9.06], [4.49, 4.11, 10.38], [6.74, 3.3, 11.56], [4.48, 5.01, 13.03], [6.74, 3.3, 14.49], [4.49, 4.11, 15.67], [6.72, 5.05, 16.99], [4.48, 3.2, 18.26], [6.72, 4.12, 19.55], [4.48, 5.03, 20.84], [6.72, 3.2, 22.13], [4.48, 4.12, 23.42], [4.48, 6.87, 2.63], [6.72, 5.94, 3.92], [4.48, 7.77, 5.21], [6.72, 6.86, 6.5], [4.48, 5.95, 7.8], [6.72, 7.78, 9.08], [4.48, 6.85, 10.38], [6.72, 5.96, 11.64], [4.5, 7.75, 13.03], [6.72, 5.96, 14.41], [4.48, 6.85, 15.67], [6.72, 7.78, 16.97], [4.48, 5.95, 18.26], [6.72, 6.86, 19.55], [4.48, 7.77, 20.84], [6.72, 5.94, 22.13], [4.48, 6.87, 23.42], [8.96, 4.12, 2.63], [11.2, 3.2, 3.92], [8.96, 5.03, 5.21], [11.2, 4.12, 6.5], [8.96, 3.2, 7.8], [11.21, 5.03, 9.08], [8.97, 4.12, 10.37], [11.2, 3.19, 11.66], [8.97, 5.0, 13.02], [11.2, 3.19, 14.39], [8.97, 4.12, 15.68], [11.21, 5.04, 16.97], [8.96, 3.2, 18.26], [11.2, 4.12, 19.55], [8.96, 5.03, 20.84], [11.2, 3.2, 22.13], [8.96, 4.12, 23.42], [8.96, 6.87, 2.63], [11.2, 5.94, 3.92], [8.96, 7.77, 5.21], [11.2, 6.86, 6.5], [8.97, 5.95, 7.79], [11.2, 7.77, 9.07], [8.96, 6.85, 10.38], [11.21, 5.93, 11.65], [8.92, 7.69, 13.03], [11.21, 5.93, 14.4], [8.96, 6.85, 15.67], [11.2, 7.77, 16.98], [8.97, 5.95, 18.26], [11.2, 6.86, 19.55], [8.96, 7.77, 20.84], [11.2, 5.94, 22.13], [8.96, 6.87, 23.42], [6.48, 1.93, 13.03]], "top_of_the_easiest_route_A": [[0.0, 0.48, 0.0], [2.24, 2.29, 1.37], [2.24, 2.29, 24.68], [4.48, 0.48, 0.0], [6.72, 2.29, 1.37], [6.72, 2.29, 24.68], [4.48, 3.22, 0.0], [6.72, 5.03, 1.37], [6.72, 5.03, 24.68], [4.48, 5.97, 0.0], [6.72, 7.78, 1.37], [6.72, 7.78, 24.68], [8.96, 3.22, 0.0], [11.2, 5.03, 1.37], [11.2, 5.03, 24.68], [8.96, 5.97, 0.0], [11.2, 7.78, 1.37], [11.2, 7.78, 24.68], [0.0, 1.37, 2.62], [2.24, 0.44, 3.92], [0.0, 2.26, 5.2], [2.24, 1.35, 6.5], [0.0, 0.43, 7.79], [2.24, 2.26, 9.07], [0.0, 1.33, 10.37], [2.26, 0.39, 11.6], [-0.04, 2.38, 12.93], [2.35, 0.45, 14.4], [-0.02, 1.48, 15.82], [2.25, 2.32, 16.97], [-0.0, 0.48, 18.29], [2.24, 1.39, 19.55], [-0.0, 2.3, 20.85], [2.24, 0.46, 22.13], [-0.0, 1.39, 23.43], [4.48, 1.37, 2.62], [6.72, 0.44, 3.92], [4.48, 2.26, 5.2], [6.72, 1.35, 6.5], [4.49, 0.43, 7.79], [6.72, 2.26, 9.07], [4.49, 1.33, 10.38], [6.74, 0.4, 11.64], [4.48, 2.23, 13.01], [6.68, 0.49, 14.41], [4.51, 1.39, 15.68], [6.71, 2.34, 17.0], [4.48, 0.48, 18.26], [6.72, 1.4, 19.56], [4.48, 2.3, 20.85], [6.72, 0.46, 22.13], [4.48, 1.39, 23.43], [4.48, 4.12, 2.62], [6.72, 3.18, 3.92], [4.48, 5.01, 5.2], [6.72, 4.09, 6.5], [4.48, 3.17, 7.79], [6.72, 5.0, 9.07], [4.47, 4.06, 10.36], [6.72, 3.17, 11.64], [4.5, 4.93, 12.99], [6.73, 3.23, 14.4], [4.49, 4.14, 15.66], [6.73, 5.07, 16.96], [4.48, 3.23, 18.26], [6.72, 4.14, 19.55], [4.48, 5.04, 20.85], [6.72, 3.21, 22.13], [4.48, 4.13, 23.43], [4.48, 6.86, 2.62], [6.72, 5.93, 3.92], [4.48, 7.76, 5.2], [6.72, 6.84, 6.49], [4.49, 5.92, 7.78], [6.73, 7.75, 9.07], [4.48, 6.8, 10.34], [6.74, 5.89, 11.63], [4.43, 7.55, 12.86], [6.72, 5.98, 14.38], [4.47, 6.84, 15.69], [6.72, 7.81, 16.96], [4.48, 5.97, 18.26], [6.72, 6.88, 19.55], [4.48, 7.78, 20.85], [6.72, 5.95, 22.13], [4.48, 6.88, 23.43], [8.96, 4.12, 2.62], [11.2, 3.18, 3.92], [8.96, 5.01, 5.2], [11.2, 4.09, 6.5], [8.96, 3.18, 7.79], [11.21, 5.0, 9.07], [8.96, 4.08, 10.35], [11.19, 3.16, 11.65], [8.96, 5.04, 13.0], [11.24, 3.28, 14.41], [8.97, 4.15, 15.66], [11.2, 5.07, 16.97], [8.96, 3.25, 18.28], [11.21, 4.14, 19.55], [8.96, 5.05, 20.85], [11.2, 3.21, 22.13], [8.96, 4.13, 23.43], [8.96, 6.86, 2.62], [11.2, 5.93, 3.92], [8.96, 7.76, 5.2], [11.2, 6.84, 6.5], [8.97, 5.92, 7.78], [11.2, 7.75, 9.07], [8.97, 6.82, 10.37], [11.2, 5.88, 11.63], [8.99, 7.75, 13.01], [11.22, 5.98, 14.4], [8.98, 6.87, 15.67], [11.21, 7.81, 16.97], [8.97, 5.98, 18.25], [11.2, 6.88, 19.56], [8.96, 7.79, 20.84], [11.2, 5.95, 22.13], [8.96, 6.88, 23.43], [0.45, 0.84, 14.03]]}, "run_times": ["search for forms and paths on the learned potential PET-MAD, 20 runs (120 to 129 atoms): 2 to 1,438 s each on 8 vCPUs (AMD EPYC, AMD EPYC 9755, Intel Xeon).", "search for forms and paths on the learned potential PET-MAD, 2 runs (120 to 121 atoms): 21 to 1,767 s each on 16 vCPUs (AMD EPYC, AMD EPYC 9755).", "r²SCAN relaxations of forms, paths and saddles in the DFT code, 40 runs (120 to 129 atoms): 127 to 3,894 s each on 8 vCPUs (AMD EPYC, AMD EPYC 9755, Intel Xeon, Intel Xeon Platinum 8488C).", "force constants on the learned potential PET-MAD, from which DFT's optimiser starts (120 atoms): 29 s on 8 vCPUs (AMD EPYC 9755).", "r²SCAN relaxations of forms, paths and saddles in the DFT code (120 atoms): 14 s on one H100.", "r²SCAN single point, with a search for lower electronic states, in the DFT code, 13 runs (120 to 129 atoms): 40 to 62 s each on one H100.", "PBEsol stresses of the perfect crystal, for its lattice, in the DFT code (1 atoms): 4 s on 16 vCPUs (AMD EPYC).", "PBEsol single point, with a search for lower electronic states, in the DFT code, 9 runs (120 to 129 atoms): 16 to 32 s each on one H100.", "RPBE stresses of the perfect crystal, for its lattice, in the DFT code (1 atoms): 5 s on 16 vCPUs (AMD EPYC).", "RPBE single point, with a search for lower electronic states, in the DFT code, 9 runs (120 to 129 atoms): 16 to 42 s each on one H100.", "r²SCAN relaxations of forms, paths and saddles in the DFT code, in which at least one calculation stopped for want of memory, 10 runs: 380 to 3,654 s each on 8 vCPUs (AMD EPYC, AMD EPYC 9755, Intel Xeon).", "r²SCAN relaxations of forms, paths and saddles in the DFT code, 10 runs (121 atoms): 291 to 7,810 s each on 16 vCPUs (AMD EPYC, AMD EPYC 9755, Intel Xeon, Intel Xeon 6975P-C).", "r²SCAN single point, with a search for lower electronic states, in the DFT code (128 atoms): 533 s on 16 vCPUs (AMD EPYC).", "PBEsol single point, with a search for lower electronic states, in the DFT code (128 atoms): 125 s on 16 vCPUs (AMD EPYC).", "RPBE single point, with a search for lower electronic states, in the DFT code (128 atoms): 130 s on 16 vCPUs (AMD EPYC)."]}